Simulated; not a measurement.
{"formula": "Ca2Ag4In3", "space_group": "Cmce", "property": "relaxed structure and formation energy", "method": {"name": "r²SCAN", "program": "dft", "known_error": "On alloys and other crystals with few anions or none in our tests, it missed measured formation enthalpies by 0.05 eV per atom and volumes by 1.5% on average. Its competing phases and elements may have used any of our builds. Put on one zero, their energies agreed within 0.13 meV per atom in nine of ten, but about one magnetic run in fifty ended in another state."}, "notes": ["A learned potential took the relaxation's first steps, and DFT finished it. No distortion of lower symmetry was looked for, except any that an order of spins or orbitals brings, so the crystal may be unstable against one.", "The hull is built from a list of measured and predicted phases of these elements, in the same method. Most of those were relaxed by a learned potential and then loosely by DFT, which in a few left the potential's cell as it was.", "In our tests the cohesive energies of 22 transition metals missed by 0.4 eV per atom on average, and a compound carries its elements' errors in proportion.", "The states at the Fermi level are averaged over about 0.1 eV.", "A label such as Ag1 counts that element's sites, in the structure's order.", "The formation energy is relative to fcc Ca, fcc Ag and tetragonal In.", "Our list of phases has no other structure of this formula, so none was compared."], "values": {"formation_energy_eV_per_atom": -0.307, "energy_above_hull_meV_per_atom": 45, "cohesive_energy_eV_per_atom": 2.84, "band_gap_eV": 0.0, "states_at_fermi_level_per_eV_per_atom": 0.39, "unenhanced_sommerfeld_coefficient_mJ_per_K2_per_mol_of_atoms": 0.92, "density_g_per_cm3": 6.88, "volume_Å3_per_atom": 22.95, "magnetic_order": "none", "dimensions_of_bonding": 3, "is_polar": false, "nearest_neighbours_Å": {"Ag–In": 2.8, "Ca–Ag": 3.19}, "neighbours": {"Ca": "7 Ag at 3.19 to 3.54 Å, 5 In (2 at 3.37, 1 at 3.55 and 2 at 3.57 Å) and 3 Ca (1 at 3.75 and 2 at 3.82 Å)", "Ag1": "3 In (2 at 2.80 and 1 at 2.89 Å), 4 Ag (2 at 2.99 and 2 at 3.04 Å) and 4 Ca (2 at 3.19 and 2 at 3.54 Å)", "Ag2": "5 In (1 at 2.84, 2 at 2.89 and 2 at 2.91 Å), 2 Ag at 2.99 Å and 3 Ca (1 at 3.23 and 2 at 3.33 Å)", "In1": "6 Ag (4 at 2.80 and 2 at 2.84 Å) and 6 Ca (2 at 3.55 and 4 at 3.57 Å) [icosahedron]", "In2": "5 Ag (3 at 2.89 and 2 at 2.91 Å), 2 In at 3.04 Å and 2 Ca at 3.37 Å"}, "lowest_mixture_of_other_formulas": [{"formula": "CaIn2", "space_group": "P6_3/mmc", "share_of_atoms": 0.5, "formation_energy_eV_per_atom": -0.594, "structure_is_from": "the Materials Project"}, {"formula": "Ca2Ag7", "space_group": "Cmcm", "share_of_atoms": 0.25, "formation_energy_eV_per_atom": -0.218, "structure_is_from": "the Materials Project"}, {"formula": "Ag", "share_of_atoms": 0.25}], "energy_above_that_mixture_meV_per_atom": 45}, "structure": {"cell": {"a": 6.078, "b": 17.296, "c": 7.859}, "sites": [["Ca", "8f", 0, 0.0977, 0.3969], ["Ag", "8e", 0.25, 0.4254, 0.25], ["Ag", "8f", 0, 0.164, 0.012], ["In", "4a", 0, 0, 0], ["In", "8e", 0.25, 0.2582, 0.25]], "relaxed_in": "r²SCAN", "before_relaxation": {"source": "a calculated one from the Alexandria database", "space_group": "Cmce", "cell": {"a": 6.148, "b": 17.447, "c": 7.903}, "sites": [["Ca", "8f", 0, 0.0979, 0.3972], ["Ag", "8e", 0.25, 0.4263, 0.25], ["Ag", "8f", 0, 0.1637, 0.0145], ["In", "4a", 0, 0, 0], ["In", "8e", 0.25, 0.2588, 0.25]]}}, "notes_on_the_results": {"notes": ["No lower state came from starting with parallel spins."]}, "run_times": {"relaxation_and_ground_state": ["The learned potential PET-MAD, first guess at the structure, which DFT may not use (18 atoms): 14 s on 4 vCPUs (AMD EPYC).", "r²SCAN single point, 2 runs (18 atoms): 32 s (72 k-points, light settings) and 33 s (24 k-points, spin-polarised) on 4 vCPUs (Intel Xeon).", "r²SCAN single point, 3 runs (18 atoms): from 14 s (72 k-points, spin-polarised, light settings) to 28 s (216 k-points) on 16 vCPUs (Intel Xeon), summing to 58 s.", "r²SCAN relaxation, 2 runs (18 atoms): 21 s (96 k-points, 5 steps) and 42 s (216 k-points, 4 steps) on 16 vCPUs (Intel Xeon).", "r²SCAN single point with band energies (18 atoms, 120 k-points, bands at 118 k-points): 36 s on 16 vCPUs (Intel Xeon).", "Together these used 47 vCPU-minutes."]}}